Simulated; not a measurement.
{"material": "AlN with In on 33.3% of the cation sites, stress-free", "wanted": "its permittivity, stiffness and piezoelectric constants", "series": ["AlN with 16 X on cation sites, in a cell of 48 formula units, stress-free: the element X changes", "AlN with n In on cation sites, in a cell of 48 formula units, stress-free: the number n changes"], "method": "Plane-wave PAW DFT in our DFT code, at 0 K, in a neutral periodic cell of 48 formula units, Al32In16N48, with a smooth cutoff centred at 570 eV (510 in HSE06). Structures were searched with the learned potential PET-MAD, and relaxed on the forces of r²SCAN+rVV10. The cations are in one fixed quasi-random arrangement. The cell's a and c are relaxed, and it keeps its hexagonal shape. Values in r²SCAN, PBEsol, LDA and HSE06 are each relaxed again in that functional, on its own lattice. Gaps are between the last filled and the first empty level on four k-points that include Γ, after a search for lower electronic states. Optical permittivities and Born charges are by perturbation theory, on k-points that our DFT code refines. The ions' harmonic response, the stiffness and the Berry phases are by finite differences on the k-point (¼, ¼, ¼), and in HSE06 on those four points.", "definitions": "Permittivities are relative and at fixed strain, stiffnesses are at fixed field, and piezoelectric constants are the proper ones. All are those of one domain, with no part from moving walls, hopping defects or a change of phase. Axis 3 is c, from a cation to the anion that it bonds along c, and the tensors are averaged about it. d33f = e33/C33 and e31f = e31 − e33·C13/C33 are a clamped film's, kt² = e33²/(e33² + ε₀·ε33·C33), and the sound speed is the longitudinal one at open circuit. The effective polar frequency is that at which one vibration with all the Born charges' strength would give the ions' part of the permittivity. The shifts are means along axis 3, for a field or a strain along it, and linearity is tested only there. Coordinations are Hoppe's effective ones.", "known_errors": ["Mean errors of r²SCAN+rVV10 against measurements at room temperature, with marks that were set beforehand: undoped wurtzites' stiffness, 5% on 15 values (mark 10%); undoped wurtzites' piezoelectric constants, 17% on 6 values (mark 20%); undoped wurtzites' static permittivity, 8% on 5 values (mark 15%); AlScN's stiffness, 5% on 14 values (mark 10%) and 8% on 6 changes with doping (mark 50%); AlScN's piezoelectric constants e, 10% on 11 values (mark 20%) and 22% on 2 changes with doping (mark 50%); AlScN's piezoelectric constants d, 13% on 7 values (mark 30%); d33 in wurtzite alloys other than AlScN, 57% on 4 values (mark 30%), which misses; their gain in d33, 37% on 6 changes with doping (mark 50%); AlN alloys' coupling, 36% on 7 values (mark 30%) and 65% on 2 changes with doping (mark 50%), which misses; AlN alloys' sound speed, 6% on 5 values (mark 7%) and 20% on 3 changes with doping (mark 50%); AlN alloys' static permittivity, 19% on 8 values (mark 20%); wurtzites' optical permittivity, 12% on 11 values (mark 10%) and 37% on 5 changes with doping (mark 50%), which misses.", "For AlN and its alloys alone, the sizes were off by these amounts: static permittivity −35 to +15% (9 values); constants e −13 to +24% (14 values); constants d −22 to +28% (9 values); coupling −4 to +94% (7 values); stiffness −16 to +14% (19 values); optical permittivity −6 to −3% (3 values).", "Most alloys' measured values are films' or resonators', and laboratories differ by up to about half, so that error may not all be the method's. Strained films, GaN's piezoelectric constants and hosts other than AlN, GaN and ZnO weren't checked against measurements.", "Against denser k-meshes, in three alloys, the semilocal permittivities, stiffnesses and e33 moved by 0.2% at most, and the shears' e by under 2%.", "In 8 polar cells VASP, along our DFT code's patterns of shifts, differed on average by 12.6% in the ions' part of ε33, 1.2% in e33 and 0.3% in C33.", "In 12 nitride alloys, the standard deviation between two or three quasi-random arrangements was 0 to 8% in e33, 1 to 12% in d33f and 0 to 5% in ε33."], "phases": {"wurtzite": {"static_permittivity_33": {"r²SCAN+rVV10": 10.43, "r²SCAN": 10.49, "PBEsol": 11.14, "LDA": 10.75, "HSE06": 10.23}, "static_permittivity_11": {"r²SCAN+rVV10": 9.09, "r²SCAN": 9.13, "PBEsol": 9.7, "LDA": 9.4, "HSE06": 8.9}, "optical_permittivity_33": {"r²SCAN+rVV10": 5.23, "r²SCAN": 5.22, "PBEsol": 5.75, "LDA": 5.58, "HSE06": 5.0}, "optical_permittivity_11": {"r²SCAN+rVV10": 5.01, "r²SCAN": 5.0, "PBEsol": 5.48, "LDA": 5.33, "HSE06": 4.81}, "e33_C_per_m2": {"r²SCAN+rVV10": 1.31, "r²SCAN": 1.26, "PBEsol": 1.3, "LDA": 1.35, "HSE06": 1.28}, "e31_C_per_m2": {"r²SCAN+rVV10": -0.6, "r²SCAN": -0.57, "PBEsol": -0.61, "LDA": -0.63, "HSE06": -0.58}, "e15_C_per_m2": {"r²SCAN+rVV10": -0.39, "r²SCAN": -0.37, "PBEsol": -0.4, "LDA": -0.42, "HSE06": -0.38}, "d33_pm_per_V": {"r²SCAN+rVV10": 5.5, "r²SCAN": 5.3, "PBEsol": 5.9, "LDA": 5.9, "HSE06": 5.4}, "d31_pm_per_V": {"r²SCAN+rVV10": -2.6, "r²SCAN": -2.5, "PBEsol": -2.8, "LDA": -2.8, "HSE06": -2.5}, "d15_pm_per_V": {"r²SCAN+rVV10": -4.4, "r²SCAN": -4.1, "PBEsol": -4.9, "LDA": -4.9, "HSE06": -4.1}, "d33f_pm_per_V": {"r²SCAN+rVV10": 3.93, "r²SCAN": 3.79, "PBEsol": 4.14, "LDA": 4.08, "HSE06": 3.84}, "e31f_C_per_m2": {"r²SCAN+rVV10": -1.01, "r²SCAN": -0.96, "PBEsol": -1.02, "LDA": -1.07, "HSE06": -0.98}, "thickness_coupling_kt2_percent": {"r²SCAN+rVV10": 5.3, "r²SCAN": 4.9, "PBEsol": 5.2, "LDA": 5.5, "HSE06": 5.2}, "C33_GPa": {"r²SCAN+rVV10": 333, "r²SCAN": 331, "PBEsol": 315, "LDA": 332, "HSE06": 335}, "C11_GPa": {"r²SCAN+rVV10": 328, "r²SCAN": 326, "PBEsol": 307, "LDA": 323, "HSE06": 331}, "C12_GPa": {"r²SCAN+rVV10": 130, "r²SCAN": 127, "PBEsol": 124, "LDA": 132, "HSE06": 129}, "C13_GPa": {"r²SCAN+rVV10": 105, "r²SCAN": 102, "PBEsol": 101, "LDA": 107, "HSE06": 104}, "C44_GPa": {"r²SCAN+rVV10": 89, "r²SCAN": 90, "PBEsol": 82, "LDA": 85, "HSE06": 91}, "sound_speed_along_c_km_per_s": {"r²SCAN+rVV10": 8.47, "r²SCAN": 8.45, "PBEsol": 8.24, "LDA": 8.38, "HSE06": 8.48}, "gap_eV": {"r²SCAN+rVV10": 2.45, "r²SCAN": 2.46, "PBEsol": 1.98, "LDA": 2.15, "HSE06": 3.26}, "lattice_constants_A": {"r²SCAN+rVV10": [3.242, 5.225], "r²SCAN": [3.247, 5.235], "PBEsol": [3.246, 5.236], "LDA": [3.219, 5.196], "HSE06": [3.242, 5.221]}, "what_explains_them_in_r²SCAN+rVV10": {"c_over_a": 1.612, "mean_u": 0.3798, "least_and_most_buckling_of_a_column_A": [0.45, 0.75], "volume_per_cation_site_A3": 23.78, "density_g_per_cm3": 4.907, "by_element": {"Al": {"coordination": 4.0, "bond_A": 1.909, "bader_charge_e": 2.49, "born_charge_11_33_e": [2.58, 2.7], "shift_against_N_pm_per_MV_per_cm": 0.21, "shift_against_N_pm_per_percent_of_strain": 0.74}, "In": {"coordination": 4.0, "bond_A": 2.128, "bader_charge_e": 1.55, "born_charge_11_33_e": [2.7, 2.89], "shift_against_N_pm_per_MV_per_cm": 0.3, "shift_against_N_pm_per_percent_of_strain": 1.53}, "N": {"coordination": 3.7, "bond_A": 1.951, "bader_charge_e": -2.18, "born_charge_11_33_e": [-2.62, -2.77]}}, "largest_shear_stress_that_the_held_shape_leaves_GPa": 0.5, "effective_polar_frequency_11_33_per_cm": [586, 548], "ions'_part_of_the_permittivity_33": {"linear": 5.2, "between fields of ±1 MV/cm": 5.2}, "with_the_ions_clamped": {"e33_C_per_m2": -0.59, "C33_GPa": 422}, "ions'_part_of_e33_C_per_m2": {"linear": 1.9, "between strains of ±0.5%": 1.9}}}}, "changes": {"from": "AlN, stress-free", "the wurtzite phase's static permittivity along c": {"r²SCAN+rVV10": 1.28, "r²SCAN": 1.32, "PBEsol": 1.35, "LDA": 1.22, "HSE06": 1.08, "methods_agree_on_the_sign": "yes"}, "the wurtzite phase's e33, in C/m²": {"r²SCAN+rVV10": -0.2, "r²SCAN": -0.2, "PBEsol": -0.29, "LDA": -0.29, "HSE06": -0.25, "methods_agree_on_the_sign": "yes"}, "the wurtzite phase's d33 with its plane clamped, in pm/V": {"r²SCAN+rVV10": 0.01, "r²SCAN": -0.02, "PBEsol": -0.34, "LDA": -0.35, "HSE06": -0.18, "methods_agree_on_the_sign": "too close to tell"}, "the wurtzite phase's thickness coupling kt², in %": {"r²SCAN+rVV10": -1.5, "r²SCAN": -1.5, "PBEsol": -2.4, "LDA": -2.4, "HSE06": -1.9, "methods_agree_on_the_sign": "yes"}, "the wurtzite phase's C33, in GPa": {"r²SCAN+rVV10": -51, "r²SCAN": -53, "PBEsol": -39, "LDA": -39, "HSE06": -46, "methods_agree_on_the_sign": "yes"}}, "r²SCAN+rVV10_structure_of_the_wurtzite_phase": {"cell_A": [[9.725, 0.0, 0.0], [0.0, 11.23, 0.0], [0.0, 0.0, 10.451]], "fractional_positions": {"Al": "0.9978 0.0098 0.9972; 0.1628 0.2460 0.9996; 0.9968 0.1603 0.2470; 0.9932 0.0079 0.5003; 0.1549 0.2513 0.5008; 0.9943 0.1679 0.7487; 0.1583 0.4126 0.7510; 0.9949 0.6736 0.2613; 0.1581 0.9256 0.2531; 0.9909 0.4976 0.5100; 0.9925 0.6670 0.7434; 0.1568 0.9208 0.7504; 0.3314 0.1673 0.2570; 0.5061 0.4106 0.2517; 0.5096 0.2497 0.4902; 0.3361 0.4949 0.0020; 0.5040 0.7454 0.9953; 0.5067 0.9205 0.2568; 0.5135 0.7523 0.5059; 0.5076 0.9130 0.7444; 0.8324 0.2468 0.9921; 0.6711 0.1620 0.2579; 0.6742 0.9991 0.4999; 0.8335 0.2480 0.5037; 0.6740 0.1625 0.7398; 0.8324 0.4137 0.7457; 0.6629 0.4995 0.9947; 0.8381 0.9221 0.2585; 0.6741 0.5009 0.5057; 0.8313 0.7517 0.5049; 0.6738 0.6688 0.7462; 0.8379 0.9201 0.7415", "In": "0.1627 0.4106 0.2495; 0.9957 0.4928 0.9921; 0.1591 0.7539 0.0027; 0.1597 0.7554 0.4981; 0.3355 0.9947 0.0061; 0.5052 0.2525 0.0084; 0.3371 0.0020 0.4942; 0.3304 0.1654 0.7435; 0.5069 0.4138 0.7474; 0.3384 0.6712 0.2435; 0.3354 0.4944 0.4968; 0.3334 0.6715 0.7535; 0.6697 0.9992 0.0009; 0.8305 0.4105 0.2545; 0.8306 0.7550 0.9982; 0.6674 0.6682 0.2536", "N": "0.9965 0.0016 0.1849; 0.1633 0.2299 0.1837; 0.9940 0.1687 0.4347; 0.1441 0.4117 0.4516; 0.9990 0.0067 0.6840; 0.1461 0.2546 0.6831; 0.9986 0.1719 0.9353; 0.1811 0.4051 0.9371; 0.9962 0.5201 0.1933; 0.1500 0.7625 0.2096; 0.9802 0.6565 0.4429; 0.1461 0.9331 0.4307; 0.9966 0.4995 0.6949; 0.1470 0.7598 0.7016; 0.9958 0.6634 0.9190; 0.1494 0.9300 0.9308; 0.3354 0.0001 0.2160; 0.5035 0.2433 0.2139; 0.3300 0.1893 0.4395; 0.5238 0.4121 0.4349; 0.3330 0.9786 0.6986; 0.5178 0.2382 0.6710; 0.3225 0.1725 0.9457; 0.4995 0.4295 0.9472; 0.3488 0.4874 0.1855; 0.5067 0.7729 0.1735; 0.3528 0.6781 0.4488; 0.5218 0.9096 0.4376; 0.3160 0.4907 0.6974; 0.5189 0.7545 0.6856; 0.3431 0.6585 0.9602; 0.5031 0.8989 0.9241; 0.6705 0.0007 0.2075; 0.8321 0.2320 0.1792; 0.6736 0.1631 0.4408; 0.8317 0.4122 0.4595; 0.6704 0.9987 0.6853; 0.8341 0.2487 0.6870; 0.6780 0.1717 0.9210; 0.8130 0.4056 0.9304; 0.6538 0.4927 0.1761; 0.8467 0.7640 0.2025; 0.6707 0.6647 0.4574; 0.8366 0.9171 0.4442; 0.6843 0.5091 0.6855; 0.8339 0.7547 0.6887; 0.6559 0.6581 0.9306; 0.8508 0.9286 0.9218"}}, "run_times": ["one phase's search with PET-MAD, and its r²SCAN+rVV10 relaxations in our DFT code (96 atoms): 189 s on 4 vCPUs (AMD EPYC).", "one phase's search with PET-MAD, and its r²SCAN+rVV10 relaxations in our DFT code (96 atoms): 113 s on 8 vCPUs (AMD EPYC).", "r²SCAN+rVV10 relaxations and responses to fields and strains, for 1 phase, in our DFT code (96 atoms): 71 s on one H100.", "the phases relaxed again in r²SCAN, in our DFT code, with steps from PET-MAD (96 atoms): 43 s on 4 vCPUs (AMD EPYC).", "r²SCAN relaxations and responses to fields and strains, for 1 phase, in our DFT code (96 atoms): 44 s on one H200.", "the phases relaxed again in PBEsol, in our DFT code, with steps from PET-MAD (96 atoms): 33 s on 4 vCPUs (AMD EPYC).", "PBEsol relaxations and responses to fields and strains, for 1 phase, in our DFT code (96 atoms): 37 s on one H100.", "the phases relaxed again in LDA, in our DFT code, with steps from PET-MAD (96 atoms): 40 s on 4 vCPUs (AMD EPYC).", "LDA relaxations and responses to fields and strains, for 1 phase, in our DFT code (96 atoms): 30 s on one H100.", "HSE06 relaxations and responses to fields and strains, for 1 phase, in our DFT code (96 atoms): 151 s on one H100."]}